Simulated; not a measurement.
{"formula": "Cd3(C4O4)2(OH)2", "space_group": "C2/m", "property": "band gap under pressure", "method": {"name": "r²SCAN+rVV10, from cells of slightly less and more volume with the shape and atoms relaxed, at 0 K", "program": "dft", "known_error": "In our tests of r²SCAN on nine mostly stiff crystals without moments, the gap's dE/d ln V was on average 1.0 eV from the measured one and its dE/dP 7 meV per GPa, though a soft crystal's error per GPa can be many times that."}, "notes": ["The remaining notes are on the crystal's structure and ground state.", "The gap of an oxide of Zn, Cd, In or tetravalent Sn in r²SCAN+rVV10 is often half the real one."], "values": {"gap_slope_with_pressure_meV_per_GPa": 42.1, "gap_slope_with_log_volume_eV": -1.96, "least_direct_gap_slope_with_log_volume_eV": -2.27, "hydrostatic_bulk_modulus_GPa": 46.5}, "structure": {"cell": {"a": 13.026, "b": 7.18, "c": 12.684, "beta": 116.44}, "sites": [["Cd", "4e", 0.25, 0.25, 0], ["Cd", "4f", 0.25, 0.25, 0.5], ["Cd", "4i", 0.2092, 0, 0.2152], ["H", "4i", 0.0796, 0, 0.9678], ["H", "4i", 0.3658, 0, 0.4417], ["C", "4i", 0.3723, 0, 0.7353], ["C", "4i", 0.4748, 0, 0.1145], ["C", "8j", 0.0099, 0.103, 0.6363], ["C", "8j", 0.0537, 0.3562, 0.1848], ["C", "8j", 0.1243, 0.1013, 0.7355], ["O", "4i", 0.161, 0, 0.021], ["O", "4i", 0.2829, 0, 0.4078], ["O", "4i", 0.2844, 0, 0.6374], ["O", "4i", 0.3768, 0, 0.0277], ["O", "8j", 0.0544, 0.1837, 0.1756], ["O", "8j", 0.0579, 0.2297, 0.4189], ["O", "8j", 0.1914, 0.2272, 0.7989]], "relaxed_in": "r²SCAN+rVV10", "starting_structure": "a measured one from the Crystallography Open Database"}, "ground_state": {"method": "r²SCAN+rVV10", "program": "dft", "energy_above_hull_meV_per_atom": 313, "band_gap_eV": 2.34, "magnetic_order": "none"}, "notes_on_the_results": {"notes": ["With 2% less and more volume (steps of 0.02 in ln V), and the shape and atoms relaxed, the pressure changes by +0.98 and −0.88 GPa, which is a bulk modulus of 46.5 GPa. Each 1% of volume changes a by 0.81%, b by 0.12% and c by 0.41%, and the angles too.", "The r²SCAN+rVV10 gap changes by +37 meV when squeezed and by −42 meV when stretched, so dE/d ln V is −1.96 eV and dE/dP is 42.1 meV per GPa.", "The least direct gap changes by +45 meV when squeezed and by −46 meV when stretched, so its dE/d ln V is −2.27 eV and its dE/dP is 48.8 meV per GPa."]}, "run_times": {"this_property": ["r²SCAN+rVV10 relaxation in a fixed cell, 7 runs (46 atoms, 81 k-points): from 25 s (5 steps) to 92 s (6 steps) on 16 vCPUs, summing to 5.5 min.", "r²SCAN+rVV10 single point with band energies, 3 runs (46 atoms): from 11 s (25 k-points, bands at 34 k-points) to 18 s (24 k-points, bands at 35 k-points) on 16 vCPUs (AMD EPYC), summing to 41 s.", "Together these used 1.7 vCPU-hours."]}}